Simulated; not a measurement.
{"formula": "KNdGeS4", "space_group": "P2_1", "property": "electronic permittivity and Born charges", "method": {"name": "HSE06 perturbation theory, with the ions held, on the structure from r²SCAN+rVV10", "program": "our DFT code", "known_error": "In our tests of HSE06 on 19 crystals without moments, the electronic permittivity was typically 2% from the measured one, and at worst 35% too low, but no tested crystal had 4f in the core."}, "notes": ["The indices and the reflectance, at normal incidence, hold well below the gap and above the vibrations, and the polarisability is by Clausius and Mossotti's relation. A single permittivity is a mean over directions, and the single index and the reflectance follow from the mean electronic permittivity. The principal indices are listed lowest first, and the birefringence is their spread.", "Tensors have x along a and y in the plane of a and b, and a Born tensor is that of the atom at its site's listed position, with a row for each direction of the field. An element's sites are numbered in the structure's order.", "The structure's stability wasn't tested in HSE06.", "The remaining notes are on the crystal's structure and ground state.", "Nd is calculated as trivalent, with its 4f electrons held in the core, so their moment and levels are left out. Its PAW file is pslibrary's, regenerated with an added f projector that was set by agreement with VASP.", "The gap in r²SCAN+rVV10 is usually too narrow, but the 4f levels that are left out, above all Pr's and Tb's, can really lie inside a wide gap, and make the real one narrower still."], "caution": "Some of these results are doubtful; see the notes after them.", "structure": {"cell": {"a": 6.591, "b": 6.696, "c": 8.566, "beta": 107.71}, "sites": [["K", "2a", 0.2331, 0, 0.4353], ["Nd", "2a", 0.2706, 0.0131, 0.9467], ["Ge", "2a", 0.2804, 0.4831, 0.1843], ["S", "2a", 0.0823, 0.4804, 0.3467], ["S", "2a", 0.0818, 0.4322, 0.9273], ["S", "2a", 0.4767, 0.7433, 0.7693], ["S", "2a", 0.4833, 0.7525, 0.2157]], "relaxed_in": "r²SCAN+rVV10", "starting_structure": "a calculated one from the Materials Project"}, "values": {"electronic_permittivity": 4.42, "refractive_index": 2.1, "principal_refractive_indices": [1.94, 2.151, 2.204], "birefringence": 0.264, "reflectance_below_the_gap": 0.126, "electronic_polarisability_Å3_per_formula_unit": 22.9, "electronic_permittivity_tensor": [[4.85, 0, -0.06], [0, 4.63, 0], [-0.06, 0, 3.77]], "born_charges_e": [{"site": "K", "mean": 1.37, "tensor": [[1.17, 0, -0.01], [-0.01, 1.19, 0], [-0.09, -0.02, 1.74]]}, {"site": "Nd", "mean": 3.44, "tensor": [[4.43, -0.02, -0.18], [0, 3.6, -0.06], [0.1, 0.16, 2.27]]}, {"site": "Ge", "mean": 2.32, "tensor": [[2.91, 0.06, 0], [0.03, 2.45, 0.34], [-0.32, 0.02, 1.6]]}, {"site": "S1", "mean": -1.74, "tensor": [[-2.36, 0.07, 0.13], [0.1, -1.09, 0.04], [0.28, 0.09, -1.76]]}, {"site": "S2", "mean": -1.84, "tensor": [[-2.26, 0.36, -0.21], [0.34, -1.84, -0.33], [-0.15, -0.17, -1.42]]}, {"site": "S3", "mean": -1.75, "tensor": [[-1.94, 0.08, 0.06], [-0.02, -2.08, 0.2], [0.06, 0.09, -1.24]]}, {"site": "S4", "mean": -1.79, "tensor": [[-1.95, 0.03, 0.22], [-0.08, -2.23, 0.29], [0.11, 0.2, -1.19]]}]}, "ground_state": {"method": "r²SCAN+rVV10", "program": "our DFT code", "energy_above_hull_meV_per_atom": 0, "magnetic_order_without_4f_moments": "none"}, "notes_on_the_results": {"notes": ["The field's k-mesh was a little too coarse. So HSE06's response is corrected by two thirds of the change that r²SCAN shows from that mesh to a converged one, since HSE06's electronic permittivity changed by about that share in our tests. Uncorrected, the mean electronic permittivity is 4.37."]}, "run_times": {"this_property": ["Our DFT code, HSE06 single point (14 atoms, 18 k-points): 81 s on 16 vCPUs (AMD EPYC).", "Our DFT code, HSE06 DFPT permittivity and Born charges with their ground state (14 atoms, 18 k-points): 9.0 min on 32 vCPUs (AMD EPYC).", "Our DFT code, r²SCAN DFPT permittivity and Born charges with their ground state, 2 runs (14 atoms): 52 s (18 k-points) and 2.5 min (48 k-points, 128-point k-mesh for the field's response in a reduced basis, 384-point k-mesh for the sum of the electric susceptibility) on 16 vCPUs (AMD EPYC).", "Together these used 6.0 vCPU-hours."]}}